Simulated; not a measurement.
{"formula": "CdSn0.1Ge0.9As2", "space_group": "I-42d", "property": "random alloy", "of": {"alloy": "CdSn1-xGexAs2", "x": 0.9}, "method": {"name": "r²SCAN+rVV10 on a special quasirandom cell of 80 atoms, at 0 K and without the entropy of mixing; the gap is HSE06's without spin–orbit coupling, self-consistent on one k-point, plus what a dense mesh adds in the end members, and with degenerate band edges averaged", "program": "The DFT code, and icet 4.0 for the arrangement", "known_error": "In our tests on 14 alloys of tetrahedral semiconductors, the gap (with spin–orbit coupling, where that was calculated) was on average 0.2 eV narrower than the measured one (mostly at low temperature); and six alloys' interaction parameters lay on average 0.03 eV from those fitted to phase diagrams, usually above."}, "notes": ["In our tests two codes' mixing energies differed by up to 1.3 meV per atom, which here would be 0.06 eV in the interaction parameter.", "The cell holds only 2 Sn atoms, so it is a rough stand-in for a random alloy.", "The distances are means over each shared site's 4 nearest atoms.", "The formation energy is relative to hcp Cd, diamond Ge, grey Sn and grey As."], "structure": {"cell": {"a": 5.972, "c": 11.317}, "sites": [["Cd", "4a", 0, 0, 0], [{"Sn": 0.1, "Ge": 0.9}, "4b", 0, 0, 0.5], ["As", "8d", 0.2757, 0.25, 0.125]], "relaxed_in": "r²SCAN+rVV10", "starting_structure": "one between the relaxed CdSnAs2 and CdGeAs2, both begun in the structure of CdSnAs2, which is a calculated one from the Materials Project"}, "values": {"band_gap_eV": 0.48, "band_gap_with_spin_orbit_eV": null, "gap_type": "direct", "valence_top_at": "Γ", "conduction_bottom_at": "Γ", "bowing_at_this_x_eV": null, "end_members_gaps_in_this_structure_eV": {"CdSnAs2": 0.27, "CdGeAs2": 0.52}, "mixing_energy_meV_per_atom": 2.2, "interaction_parameter_eV_per_shared_site": 0.096, "formation_energy_eV_per_atom": -0.135, "density_g_per_cm3": 5.59, "volume_Å3_per_atom": 25.23, "volume_above_vegards_law_percent": 0.0, "mean_nearest_neighbour_distances_Å": {"Sn–As": 2.59, "Ge–As": 2.44}}, "ground_state": {"method": "r²SCAN+rVV10", "program": "dft", "energy_above_hull_meV_per_atom": 2}, "notes_on_the_results": {"notes": ["The gap with spin–orbit coupling has no value, since the coupling was calculated in r²SCAN+rVV10, whose gap is too small here, beside the coupling's strength in these elements, for its change to be carried over safely to HSE06.", "The bowing has no value, since CdSnAs2's gap is so narrow that its bands may be inverted. Taken as they stand, the gaps would give 0.21 eV.", "The structure is the supercell's average, in CdSnAs2's symmetry, and the atoms lie up to 0.16 Å from its sites. A learned potential took the relaxation's first steps, and DFT finished it."]}, "run_times": {"this_property": ["r²SCAN+rVV10 single point, 4 runs (8 atoms): from 13 s (36 k-points, spin-polarised) to 29 s (432 k-points) on 4 vCPUs (Intel Xeon), summing to 80 s.", "r²SCAN+rVV10 relaxation (8 atoms, 75 k-points, 5 steps): 15 s on 4 vCPUs (Intel Xeon).", "r²SCAN+rVV10 relaxation (8 atoms, 200 k-points, 3 steps): 16 s on 16 vCPUs (Intel Xeon).", "r²SCAN+rVV10 single point with band energies, 2 runs (8 atoms, 200 k-points): 14 s (bands at 112 k-points) and 22 s (bands at 301 k-points) on 16 vCPUs (Intel Xeon).", "r²SCAN+rVV10 single point with band energies, 5 runs: from 10 s (8 atoms, 200 k-points, bands at 3 k-points) to 3.6 min (80 atoms, 1 k-point, bands at 5 k-points) on 4 vCPUs (Intel Xeon), summing to 4.5 min.", "r²SCAN+rVV10 single point with density of states (8 atoms, 75 k-points, 600-point k-mesh for the density of states): 29 s on 4 vCPUs (Intel Xeon).", "r²SCAN+rVV10+SOC single point with density of states (8 atoms, 75 k-points, 600-point k-mesh for the density of states): 40 s on 16 vCPUs (AMD EPYC).", "r²SCAN+rVV10+SOC single point with band energies, 2 runs: 23 s (8 atoms, 75 k-points, bands at 9 k-points) and 4.5 min (80 atoms, 1 k-point, bands at 1 k-point) on 16 vCPUs (Intel Xeon).", "r²SCAN+rVV10+SOC single point with band energies, 2 runs (8 atoms, 10 k-points, bands at 2 k-points): 38 to 41 s each on 4 vCPUs (Intel Xeon).", "The learned potential PET-MAD, first guess at the structure, which DFT may not use (8 atoms): 8 s on 4 vCPUs (AMD EPYC).", "r²SCAN+rVV10 single point, 7 runs (8 atoms): from 6 s (75 k-points, light settings) to 17 s (80 k-points) on 4 vCPUs, summing to 94 s.", "r²SCAN+rVV10 relaxation, 2 runs: 5 s (8 atoms, 200 k-points, 5 steps) and 1.8 min (80 atoms, 2×2×2 k-mesh, 4 steps) on 16 vCPUs.", "r²SCAN+rVV10 single point with band energies, 3 runs (8 atoms, 147 k-points): from 5 s (bands at 3 k-points) to 26 s (bands at 70 k-points) on 4 vCPUs, summing to 43 s.", "The learned potential PET-MAD, relaxations of the shaken end members, with the choice of their supercell (80 atoms): 47 s on 4 vCPUs (AMD EPYC).", "HSE06 single point with band energies, 2 runs (8 atoms, 75 k-points, bands at 2 k-points): 3.0 to 3.4 min each on 4 vCPUs (Intel Xeon).", "HSE06 single point with band energies, 2 runs (8 atoms, 10 k-points, bands at 2 k-points): 39 to 40 s each on 16 vCPUs (Intel Xeon).", "icet and the learned potential PET-MAD, search for a special quasirandom structure, and its relaxation to start DFT from (80 atoms): 32 s on 4 vCPUs (AMD EPYC).", "HSE06 single point with unfolded bands (80 atoms, 1 k-point, bands at 1 k-point): 18 min on 32 vCPUs (Intel Xeon).", "HSE06 single point with unfolded bands (80 atoms, 1 k-point, bands at 1 k-point): 31 min on 60 vCPUs (Intel Xeon).", "Together these used 44 vCPU-hours.", "Of these, the runs added for a random alloy's supercell (methods run: r²SCAN+rVV10, a learned potential, HSE06, r²SCAN+rVV10+SOC) used 44 vCPU-hours.", "A calculation may also rest on runs that weren't added for it.", "Its runs, timed or not, include those on its pure end members."]}}